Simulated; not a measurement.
{"formula": "SrHgNpBr6", "space_group": "P312", "property": "effective masses", "method": {"name": "r²SCAN+rVV10 without spin–orbit coupling or phonons, as the bare bands' conductivity masses, averaged over each edge's carriers at 300 K", "program": "The DFT code and BoltzTraP2 26.3.1", "known_error": "We have no test on magnets or on bands as narrow as its electrons', whose masses depend strongly on the functional, and whose real carriers often hop as small polarons."}, "notes": ["A carrier's mass is the harmonic mean over directions.", "The distance to the next band is the least at one k-point, among the states within 0.1 eV of the edge.", "A density-of-states mass is that of one band with both spins which would hold as many carriers.", "The moments are held in their order, which a real crystal may have lost at 300 K. Another order, even of nearly the same energy, can halve or double a heavy mass.", "In reality an actinide's 5f bands are much changed by spin–orbit coupling and by correlation, which are left out, so the figures for any edge that is made of them are only a rough guide.", "Coordinates of k are in the reciprocal axes of the conventional cell.", "The remaining notes are on the crystal's structure and ground state.", "A partly filled 5f shell has several states in r²SCAN, and a calculation can end in one that is up to 0.1 eV per atom above the lowest, with another gap and another ranking of the magnetic orders.", "The ground state's moments on neptunium are the spins alone, without the orbital moments that spin–orbit coupling brings. The real moments on neptunium, and their order, may be quite different, or they may vanish.", "r²SCAN puts the filled 5f levels of neptunium too high and the empty ones too low, so the real gap may be much wider than r²SCAN's, as it was by 1.5 to 2 eV in our tests of three dioxides.", "r²SCAN+rVV10 can choose the wrong magnetic order, or give one to a crystal that really has none."], "caution": "Some of these results are doubtful; see the notes after them.", "values": {"electron_mass_mₑ": 13, "electron_masses_by_direction_mₑ": {"in the ab plane": 11, "along c": 18}, "electron_density_of_states_mass_mₑ": 8.0, "effective_density_of_conduction_states_at_300_K_per_cm3": 5.7e+20, "conduction_bottom_at": "near k = (0.67, −0.33, 0.2)", "distance_to_the_next_conduction_band_of_its_spin_eV": 0.0, "distance_to_the_conduction_bottom_of_the_other_spin_eV": 0.71, "hole_mass_mₑ": 1.4, "hole_masses_by_direction_mₑ": {"in the ab plane": 1.6, "along c": 1.0}, "hole_density_of_states_mass_mₑ": 0.81, "effective_density_of_valence_states_at_300_K_per_cm3": 1.8e+19, "valence_top_at": "A", "distance_to_the_next_valence_band_of_its_spin_eV": 1.97, "distance_to_the_valence_top_of_the_other_spin_eV": 0.1}, "structure": {"cell": {"a": 7.676, "c": 6.952}, "sites": [["Sr", "1a", 0, 0, 0], ["Hg", "1d", "1/3", "2/3", 0.5], ["Np", "1e", "2/3", "1/3", 0], ["Br", "6l", 0.3597, 0.055, 0.7658]], "relaxed_in": "r²SCAN+rVV10", "starting_structure": "a calculated one from the Alexandria database"}, "ground_state": {"method": "r²SCAN+rVV10", "program": "dft", "energy_above_hull_meV_per_atom": 167, "magnetic_order": "ferromagnetic", "kind_of_order_is_decided_in_this_method": false}, "notes_on_the_results": {"notes": ["The gap of these bands, 0.44 eV, is well under HSE06's, 0.97, so their edges may be other states than the real ones, or have other shapes.", "The remaining notes are on the crystal's structure and ground state.", "The crystal's relaxation moved far from the starting structure.", "The crystal's strongest bonds, judged by their lengths, formed layers before its relaxation, and now form a three-dimensional network.", "The magnetic order is undecided, since the lowest states are too close to rank with confidence.", "The gap depends on the order: in r²SCAN+rVV10 and on the same k-points, another state, with opposed spins and no net moment, has a gap that is 0.07 eV wider."]}, "run_times": {"this_property": ["r²SCAN+rVV10 single point with band energies, 5 runs (9 atoms, 150 k-points, spin-polarised): from 52 s (bands at 24 k-points) to 3.8 min (bands at 320 k-points) on 16 vCPUs (Intel Xeon), summing to 9.1 min.", "BoltzTraP2, band interpolation and Boltzmann transport (9 atoms, 6 bands, 188 irreducible k-points): 4 s on 4 vCPUs (AMD EPYC).", "Together these used 2.4 vCPU-hours."]}}